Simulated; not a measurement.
{"formula": "Ca2Cu3ZnGa4", "space_group": "P-4m2", "property": "relaxed structure and formation energy", "method": {"name": "r²SCAN", "program": "dft", "known_error": "On alloys and other crystals with few anions or none in our tests, it missed measured formation enthalpies by 0.05 eV per atom and volumes by 1.5% on average. Its competing phases and elements may have used any of our builds. Put on one zero, their energies agreed within 0.13 meV per atom in nine of ten, but about one magnetic run in fifty ended in another state."}, "notes": ["A learned potential took the relaxation's first steps, and DFT finished it. No distortion of lower symmetry was looked for, except any that an order of spins or orbitals brings, so the crystal may be unstable against one.", "The hull is built from a list of measured and predicted phases of these elements, in the same method. Most of those were relaxed by a learned potential and then loosely by DFT, which in a few left the potential's cell as it was.", "In our tests the cohesive energies of 22 transition metals missed by 0.4 eV per atom on average, and a compound carries its elements' errors in proportion.", "The states at the Fermi level are averaged over about 0.1 eV.", "A label such as Cu1 counts that element's sites, in the structure's order.", "The formation energy is relative to fcc Ca, fcc Cu, hcp Zn and α-Ga.", "Our list of phases has no other structure of this formula, so none was compared."], "structure": {"cell": {"a": 4.123, "c": 10.404}, "sites": [["Ca", "2g", 0, 0.5, 0.2509], ["Cu", "1a", 0, 0, 0], ["Cu", "2g", 0, 0.5, 0.6312], ["Zn", "1b", 0.5, 0.5, 0], ["Ga", "1c", 0.5, 0.5, 0.5], ["Ga", "1d", 0, 0, 0.5], ["Ga", "2g", 0, 0.5, 0.8638]], "relaxed_in": "r²SCAN", "before_relaxation": {"source": "a calculated one from the Alexandria database", "space_group": "P-4m2", "cell": {"a": 4.177, "c": 10.495}, "sites": [["Ca", "2g", 0, 0.5, 0.2513], ["Cu", "1a", 0, 0, 0], ["Cu", "2g", 0, 0.5, 0.632], ["Zn", "1b", 0.5, 0.5, 0], ["Ga", "1c", 0.5, 0.5, 0.5], ["Ga", "1d", 0, 0, 0.5], ["Ga", "2g", 0, 0.5, 0.8636]]}}, "values": {"formation_energy_eV_per_atom": -0.357, "energy_above_hull_meV_per_atom": 33, "cohesive_energy_eV_per_atom": 3.23, "band_gap_eV": 0.0, "states_at_fermi_level_per_eV_per_atom": 0.39, "unenhanced_sommerfeld_coefficient_mJ_per_K2_per_mol_of_atoms": 0.91, "density_g_per_cm3": 5.78, "volume_Å3_per_atom": 17.68, "magnetic_order": "none", "dimensions_of_bonding": 3, "is_polar": false, "nearest_neighbours_Å": {"Cu–Ga": 2.42, "Zn–Ga": 2.5, "Ca–Ga": 3.15}, "neighbours": {"Ca": "8 Ga (4 at 3.15 and 4 at 3.31 Å), 6 Cu (4 at 3.16 and 2 at 3.33 Å) and 2 Zn at 3.33 Å", "Cu1": "4 Ga at 2.50 Å, 4 Zn at 2.92 Å and 4 Ca at 3.33 Å [distorted cuboctahedron]", "Cu2": "5 Ga (1 at 2.42 and 4 at 2.47 Å) and 4 Ca at 3.16 Å", "Zn": "4 Ga at 2.50 Å, 4 Cu at 2.92 Å and 4 Ca at 3.33 Å [distorted cuboctahedron]", "Ga1 and Ga2": "4 Cu at 2.47 Å, 4 Ga at 2.92 Å and 4 Ca at 3.31 Å [distorted cuboctahedron]", "Ga3": "3 Cu (1 at 2.42 and 2 at 2.50 Å), 2 Zn at 2.50 Å and 4 Ca at 3.15 Å"}, "shortest_distances_of_other_pairs_Å": {"Cu–Cu": 3.99}, "lowest_mixture_of_other_formulas": [{"formula": "CaGa2", "space_group": "P6_3/mmc", "share_of_atoms": 0.6, "formation_energy_eV_per_atom": -0.601, "structure_is_from": "the Materials Project"}, {"formula": "Cu3Zn", "space_group": "Pm-3m", "share_of_atoms": 0.4, "formation_energy_eV_per_atom": -0.076, "structure_is_by_analogy": true}], "energy_above_that_mixture_meV_per_atom": 33}, "notes_on_the_results": {"notes": ["No lower state came from starting with parallel spins."]}, "run_times": {"relaxation_and_ground_state": ["The learned potential PET-MAD, first guess at the structure, which DFT may not use (10 atoms): 11 s on 4 vCPUs (AMD EPYC).", "r²SCAN single point, 5 runs (10 atoms): from 13 s (64 k-points, spin-polarised) to 26 s (486 k-points) on 4 vCPUs (AMD EPYC), summing to 89 s.", "r²SCAN relaxation, 2 runs (10 atoms): 13 s (486 k-points, 4 steps) and 19 s (256 k-points, 10 steps) on 16 vCPUs (AMD EPYC).", "r²SCAN single point with band energies (10 atoms, 256 k-points, bands at 126 k-points): 14 s on 16 vCPUs (AMD EPYC).", "Together these used 19 vCPU-minutes."]}}